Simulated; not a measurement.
{"material": "HfOs on AlN(0001)", "family": "contacts to nitride semiconductors", "design": {"semiconductor": "AlN", "face": "(0001)", "contact": "HfOs"}, "name": "HfOs on AlN(0001)", "semiconductor": "AlN", "semiconductor_face": "(0001)", "contact": "HfOs", "contact_structure": "relaxed from COD 1523505", "contact_space_group": "Pm-3m", "spin": "none, so any magnetic order is left out", "terminating_element": null, "segregated_element": null, "method": "Periodic cells of alternating semiconductor and contact, each with two interfaces and its own orientation of the contact, which takes the strain. The learned potential PET-MAD chose each cell's endings and arrangement. Our DFT code then relaxed all but the semiconductor's middle in r²SCAN (PAW, 480 eV). A barrier joins r²SCAN's Fermi level to the bulk's HSE06 band edges through the electrostatic potential in that middle, with spin–orbit coupling in the valence edge. It is the named face's, and the interface energy is the mean of that face's and the opposite one's. The interface energy is against the bulk semiconductor and the strained contact, whose strain energy is the learned potential's, at the chemical potentials given, which are in the middle of any range that is left free, and against the pure element for any added atoms. That with no reservoir has each cell at the potentials that favour it least, of those that the two crystals allow. A relaxation has settled once its forces are under 0.12 eV/Å and the next step promises under 0.03 eV, or once they are under 0.35 eV/Å and two steps have gained under 0.03 eV.", "check_against_measurements": {"summary": "This method failed its comparison with measurements on such contacts. Against published electron barriers of 13 contacts on GaN and AlN, it was 1.16 eV off (root mean square), though studies of n-type and p-type layers differ by more than that among themselves. Within one study, the difference between two contacts was 1.00 eV off, which is worse than the 0.42 eV of predicting none. AlGaN₂, BN, most compounds and interface energies are unchecked. That comparison came before the search was made to favour stoichiometric faces, and a rerun of most of its cases was still worse than predicting none. The calculated gaps of GaN and AlN are 3.15 and 5.61 eV, against a measured 3.43 (Liu et al., MRS Proceedings) and 6.02 (Physical Review B 82, 075208, 2010). So these values are this method's, and aren't known to be a real contact's.", "properties": {}}, "notes": ["on this polar face the barrier is rough, as the potential's slope in the semiconductor's middle is followed in a straight line to the face", "every interface is clean and at 0 K; the search lets the outer 3 to 4 Å of each crystal mix, which for a reactive metal can take up most or all of the contact, as that may be only 11 Å thick", "the search is short and can miss the lowest arrangement, and the barriers have no image lowering or band bending", "the k-mesh is shifted to leave out the zone's centre, so states at a band's very edge aren't sampled; a negative barrier means that the Fermi level lies in the band, and its size is rough", "VASP supplied the band edges' small steps from the k-mesh to the true extrema, and the spin–orbit shift", "in choosing the cells, any more or less N than a stoichiometric face has was priced at whichever end of the semiconductor's range of chemical potentials favours it least", "the search could add or remove outer atoms, so the element that meets the contact needn't be the one that usually ends this face"], "caution": "Some of these results are doubtful; see the notes after them.", "electron_barrier_eV": 1.88, "hole_barrier_eV": 3.73, "hse06_band_gap_eV": 5.61, "interface_energy_J_per_m2": 2.55, "interface_energy_with_no_reservoir_J_per_m2": 3.1, "values_are": "means over the cells", "cells_without_a_result": 0, "barrier_standard_error_eV": 0.41, "barrier_standard_error_is": "from these cells' scatter", "chemical_potentials_against_the_elements_eV": {"Al": -1.63, "N": -1.63, "Hf": -0.77, "Os": -0.77}, "cells": [{"contact_face": "(111)", "contact_strains_percent": [3.4, 3.4], "area_angstrom2": 58.5, "formula": "Al63Hf26N63Os21", "electron_barrier_eV": 1.48, "hole_barrier_eV": 4.13, "interface_energy_J_per_m2": 2.4, "rough_electron_barrier_at_the_opposite_face_eV": 2.23, "k_mesh": [4, 4, 1], "largest_force_eV_per_angstrom": 0.097, "relaxation_settled": true, "thickest_mixed_layer_angstrom": 2.0, "contact_atoms": 47, "contact_atoms_over_3.6_angstrom_from_the_semiconductors": 31, "structure_from_the_learned_potential": {"lattice_angstrom": [[-1.553, 8.069, 0.0], [-6.212, -5.38, 0.0], [0.418, 2.56, 37.64]], "species": ["Os", "Os", "Os", "Hf", "Hf", "Hf", "Os", "Os", "Os", "Hf", "Hf", "Hf", "Hf", "Hf", "N", "N", "N", "N", "N", "N", "N", "Al", "Al", "Al", "Al", "Al", "Al", "Al", "N", "N", "N", "N", "N", "N", "N", "Al", "Al", "Al", "Al", "Al", "Al", "Al", "N", "N", "N", "N", "N", "N", "N", "Al", "Al", "Al", "Al", "Al", "Al", "Al", "N", "N", "N", "N", "N", "N", "N", "Al", "Al", "Al", "Al", "Al", "Al", "Al", "N", "N", "N", "N", "N", "N", "N", "Al", "Al", "Al", "Al", "Al", "Al", "Al", "N", "N", "N", "N", "N", "N", "N", "Al", "Al", "Al", "Al", "Al", "Al", "Al", "N", "N", "N", "N", "N", "N", "N", "Al", "Al", "Al", "Al", "Al", "Al", "Al", "N", "N", "N", "N", "N", "N", "N", "Al", "Al", "Al", "Al", "Al", "Al", "Al", "Al", "N", "N", "N", "N", "N", "N", "N", "Al", "Al", "Al", "Al", "Hf", "Hf", "Hf", "Al", "Al", "Os", "Os", "Os", "Hf", "Hf", "Hf", "Os", "Os", "Os", "Hf", "Hf", "Hf", "Os", "Os", "Os", "Hf", "Hf", "Hf", "Os", "Os", "Os", "Hf", "Hf", "Hf", "Os", "Os", "Os", "Hf", "Hf", "Hf"], "cartesian_positions_angstrom": [[-3.106, -0.008, -15.498], [-6.215, 3.578, -15.483], [-1.553, 4.474, -15.449], [-3.628, 2.647, -14.634], [-2.1, 7.187, -14.636], [-5.142, -1.785, -14.632], [-0.988, 1.764, -13.692], [-4.189, 5.341, -13.692], [-5.703, 0.945, -13.691], [-6.212, 3.58, -12.734], [-3.108, -0.003, -12.69], [-3.132, 3.686, -11.881], [-6.287, -1.872, -11.882], [-1.453, 6.246, -11.881], [-3.107, -0.002, -10.406], [-4.803, -2.686, -10.353], [-4.582, 2.806, -10.353], [-7.7, 2.559, -10.352], [-3.068, 5.321, -10.267], [-6.279, -0.007, -10.266], [-1.524, 2.748, -10.266], [-4.657, -0.868, -9.697], [-1.583, -0.914, -9.696], [-3.08, 1.772, -9.694], [-4.742, 4.574, -9.678], [-6.253, -3.708, -9.675], [-6.088, 1.815, -9.675], [-1.552, 4.481, -9.481], [-4.656, -0.895, -7.818], [-1.557, -0.897, -7.818], [-3.104, 1.788, -7.817], [-4.68, 4.509, -7.801], [-6.225, -3.62, -7.8], [-6.177, 1.797, -7.8], [-1.553, 4.482, -7.665], [-3.106, -0.001, -7.174], [-4.646, 2.708, -7.174], [-7.756, 2.668, -7.174], [-4.682, -2.689, -7.174], [-1.553, 2.663, -7.144], [-6.19, 0.011, -7.144], [-3.128, 5.391, -7.145], [-4.667, -2.69, -5.293], [-6.201, 0.004, -5.273], [-3.106, -0.001, -5.295], [-4.654, 2.695, -5.293], [0.003, -0.009, -5.293], [-1.554, 2.676, -5.273], [-3.116, 5.386, -5.273], [-6.212, -3.594, -4.668], [-1.553, 4.482, -4.676], [-4.656, -0.899, -4.666], [-6.206, 1.796, -4.668], [-1.553, -0.894, -4.666], [-3.109, 1.791, -4.666], [-4.665, 4.486, -4.668], [-6.212, -3.586, -2.781], [-1.553, 4.483, -2.781], [-4.659, -0.897, -2.781], [-6.212, 1.793, -2.781], [-1.553, -0.897, -2.781], [-3.106, 1.793, -2.781], [-4.659, 4.483, -2.781], [-4.659, -2.69, -2.193], [-6.212, 0.0, -2.193], [-3.106, 0.0, -2.193], [-4.659, 2.69, -2.193], [0.0, 0.0, -2.193], [-1.553, 2.69, -2.193], [-3.106, 5.38, -2.193], [-4.659, -2.69, -0.294], [-6.212, 0.0, -0.294], [-3.106, 0.0, -0.294], [-4.659, 2.69, -0.294], [0.0, 0.0, -0.294], [-1.553, 2.69, -0.294], [-3.106, 5.38, -0.294], [-6.212, -3.586, 0.294], [-1.553, 4.483, 0.294], [-4.659, -0.897, 0.294], [-6.212, 1.793, 0.294], [-1.553, -0.897, 0.294], [-3.106, 1.793, 0.294], [-4.659, 4.483, 0.294], [-6.212, -3.586, 2.193], [-1.553, 4.483, 2.193], [-4.659, -0.897, 2.193], [-6.212, 1.793, 2.193], [-1.553, -0.897, 2.193], [-3.106, 1.793, 2.193], [-4.659, 4.483, 2.193], [-4.659, -2.69, 2.781], [-6.212, 0.0, 2.781], [-3.106, 0.0, 2.781], [-4.659, 2.69, 2.781], [0.0, 0.0, 2.781], [-1.553, 2.69, 2.781], [-3.106, 5.38, 2.781], [-4.663, -2.7, 4.733], [-6.214, 0.001, 4.683], [-3.104, -0.005, 4.686], [-4.658, 2.692, 4.68], [-0.01, 0.005, 4.722], [-1.542, 2.695, 4.728], [-3.104, 5.382, 4.674], [-6.215, -3.593, 5.278], [-1.559, 4.509, 5.26], [-4.662, -0.884, 5.243], [-6.204, 1.791, 5.236], [-1.567, -0.914, 5.265], [-3.114, 1.788, 5.236], [-4.632, 4.478, 5.254], [-3.122, 1.793, 7.134], [-6.197, 1.782, 7.134], [-4.654, -0.872, 7.153], [-4.608, 4.479, 7.166], [-1.569, 4.534, 7.18], [-1.58, -0.934, 7.189], [-6.216, -3.602, 7.352], [-4.545, -2.641, 7.657], [-1.658, 2.768, 7.672], [-1.554, 7.92, 7.708], [-4.667, 2.685, 7.728], [-3.103, 0.021, 7.739], [-6.205, 0.013, 7.747], [-3.111, 5.379, 7.879], [-6.214, -3.606, 9.35], [-4.629, -2.757, 9.596], [-1.513, 2.765, 9.617], [-4.687, 2.71, 9.601], [-6.253, 0.086, 9.633], [-3.075, 0.016, 9.629], [-1.552, 8.044, 9.686], [-3.128, 5.382, 9.864], [-6.172, 1.876, 10.417], [-4.755, 4.387, 10.432], [-1.466, 4.517, 10.455], [-1.558, -0.821, 10.488], [-4.715, -0.928, 10.558], [-3.09, 1.837, 10.626], [-6.265, -3.74, 12.215], [-3.18, 5.236, 12.465], [-4.818, 0.841, 12.618], [-5.245, 3.436, 12.931], [-6.827, -1.06, 12.967], [-2.193, -0.104, 12.956], [-4.21, -1.895, 13.834], [-7.375, 1.615, 13.846], [-2.693, 2.57, 13.879], [-6.299, -3.736, 14.78], [-3.215, 5.24, 14.887], [-4.765, 0.758, 14.963], [-5.28, 3.452, 15.743], [-6.826, -1.037, 15.76], [-2.168, -0.143, 15.752], [-2.684, 2.549, 16.65], [-4.244, -1.936, 16.642], [-7.354, 1.654, 16.633], [-6.309, -3.73, 17.574], [-3.208, 5.242, 17.588], [-4.763, 0.761, 17.61], [-5.282, 3.445, 18.494], [-6.832, -1.036, 18.496], [-2.168, -0.14, 18.496], [-2.685, 2.552, 19.413], [-4.243, -1.935, 19.406], [-7.351, 1.656, 19.431], [-6.314, -3.716, 20.31], [-3.217, 5.234, 20.321], [-4.75, 0.752, 20.328], [-5.301, 3.438, 21.247], [-6.826, -1.007, 21.247], [-2.15, -0.155, 21.246]]}, "structure_relaxed_in_r2scan": {"lattice_angstrom": [[-1.553, 8.069, 0.0], [-6.212, -5.38, 0.0], [0.465, 2.568, 37.659]], "species": ["Os", "Os", "Os", "Hf", "Hf", "Hf", "Os", "Os", "Os", "Hf", "Hf", "Hf", "Hf", "Hf", "N", "N", "N", "N", "N", "N", "N", "Al", "Al", "Al", "Al", "Al", "Al", "Al", "N", "N", "N", "N", "N", "N", "N", "Al", "Al", "Al", "Al", "Al", "Al", "Al", "N", "N", "N", "N", "N", "N", "N", "Al", "Al", "Al", "Al", "Al", "Al", "Al", "N", "N", "N", "N", "N", "N", "N", "Al", "Al", "Al", "Al", "Al", "Al", "Al", "N", "N", "N", "N", "N", "N", "N", "Al", "Al", "Al", "Al", "Al", "Al", "Al", "N", "N", "N", "N", "N", "N", "N", "Al", "Al", "Al", "Al", "Al", "Al", "Al", "N", "N", "N", "N", "N", "N", "N", "Al", "Al", "Al", "Al", "Al", "Al", "Al", "N", "N", "N", "N", "N", "N", "N", "Al", "Al", "Al", "Al", "Al", "Al", "Al", "Al", "N", "N", "N", "N", "N", "N", "N", "Al", "Al", "Al", "Al", "Hf", "Hf", "Hf", "Al", "Al", "Os", "Os", "Os", "Hf", "Hf", "Hf", "Os", "Os", "Os", "Hf", "Hf", "Hf", "Os", "Os", "Os", "Hf", "Hf", "Hf", "Os", "Os", "Os", "Hf", "Hf", "Hf", "Os", "Os", "Os", "Hf", "Hf", "Hf"], "cartesian_positions_angstrom": [[-3.113, -0.007, -15.514], [-6.22, 3.575, -15.515], [-1.559, 4.474, -15.516], [-3.612, 2.653, -14.628], [-2.101, 7.165, -14.638], [-5.163, -1.776, -14.631], [-0.967, 1.761, -13.726], [-4.186, 5.326, -13.736], [-5.701, 0.945, -13.721], [-6.205, 3.575, -12.786], [-3.096, 0.003, -12.724], [-3.124, 3.726, -11.887], [-6.331, -1.881, -11.896], [-1.417, 6.219, -11.888], [-3.105, -0.0, -10.382], [-4.793, -2.681, -10.284], [-4.583, 2.803, -10.275], [-7.706, 2.566, -10.275], [-3.079, 5.334, -10.22], [-6.265, -0.001, -10.216], [-1.528, 2.736, -10.221], [-4.652, -0.87, -9.7], [-1.58, -0.903, -9.697], [-3.086, 1.772, -9.698], [-4.745, 4.57, -9.662], [-6.244, -3.704, -9.665], [-6.094, 1.824, -9.662], [-1.553, 4.483, -9.504], [-4.654, -0.891, -7.782], [-1.56, -0.896, -7.78], [-3.103, 1.786, -7.781], [-4.679, 4.51, -7.756], [-6.224, -3.616, -7.758], [-6.178, 1.798, -7.756], [-1.554, 4.483, -7.655], [-3.106, -0.0, -7.176], [-4.643, 2.708, -7.182], [-7.757, 2.668, -7.183], [-4.682, -2.685, -7.182], [-1.553, 2.666, -7.16], [-6.19, 0.011, -7.16], [-3.126, 5.392, -7.159], [-4.667, -2.687, -5.274], [-6.202, 0.003, -5.261], [-3.106, -0.0, -5.273], [-4.652, 2.696, -5.274], [0.002, -0.008, -5.274], [-1.554, 2.68, -5.26], [-3.113, 5.386, -5.26], [-6.212, -3.593, -4.685], [-1.553, 4.483, -4.692], [-4.657, -0.898, -4.68], [-6.206, 1.796, -4.685], [-1.552, -0.894, -4.681], [-3.108, 1.792, -4.68], [-4.664, 4.487, -4.685], [-6.212, -3.586, -2.781], [-1.553, 4.483, -2.781], [-4.659, -0.897, -2.781], [-6.212, 1.793, -2.781], [-1.553, -0.897, -2.781], [-3.106, 1.793, -2.781], [-4.659, 4.483, -2.781], [-4.659, -2.69, -2.193], [-6.212, 0.0, -2.193], [-3.106, 0.0, -2.193], [-4.659, 2.69, -2.193], [0.0, 0.0, -2.193], [-1.553, 2.69, -2.193], [-3.106, 5.38, -2.193], [-4.659, -2.69, -0.294], [-6.212, 0.0, -0.294], [-3.106, 0.0, -0.294], [-4.659, 2.69, -0.294], [0.0, 0.0, -0.294], [-1.553, 2.69, -0.294], [-3.106, 5.38, -0.294], [-6.212, -3.586, 0.294], [-1.553, 4.483, 0.294], [-4.659, -0.897, 0.294], [-6.212, 1.793, 0.294], [-1.553, -0.897, 0.294], [-3.106, 1.793, 0.294], [-4.659, 4.483, 0.294], [-6.212, -3.586, 2.193], [-1.553, 4.483, 2.193], [-4.659, -0.897, 2.193], [-6.212, 1.793, 2.193], [-1.553, -0.897, 2.193], [-3.106, 1.793, 2.193], [-4.659, 4.483, 2.193], [-4.659, -2.69, 2.781], [-6.212, 0.0, 2.781], [-3.106, 0.0, 2.781], [-4.659, 2.69, 2.781], [0.0, 0.0, 2.781], [-1.553, 2.69, 2.781], [-3.106, 5.38, 2.781], [-4.666, -2.701, 4.711], [-6.216, -0.001, 4.67], [-3.102, -0.007, 4.673], [-4.658, 2.692, 4.668], [-0.01, 0.006, 4.703], [-1.541, 2.69, 4.708], [-3.105, 5.382, 4.661], [-6.215, -3.596, 5.312], [-1.563, 4.503, 5.272], [-4.661, -0.887, 5.257], [-6.208, 1.791, 5.251], [-1.562, -0.915, 5.285], [-3.113, 1.786, 5.251], [-4.635, 4.481, 5.265], [-3.126, 1.79, 7.129], [-6.2, 1.779, 7.128], [-4.653, -0.874, 7.144], [-4.611, 4.482, 7.152], [-1.575, 4.525, 7.166], [-1.574, -0.934, 7.19], [-6.216, -3.606, 7.33], [-4.543, -2.638, 7.694], [-1.662, 2.761, 7.709], [-1.548, 7.914, 7.761], [-4.67, 2.688, 7.752], [-3.102, 0.019, 7.778], [-6.21, 0.004, 7.764], [-3.114, 5.373, 7.91], [-6.209, -3.596, 9.378], [-4.626, -2.737, 9.58], [-1.514, 2.762, 9.599], [-4.684, 2.732, 9.589], [-6.283, 0.081, 9.612], [-3.072, 0.013, 9.634], [-1.542, 8.048, 9.698], [-3.135, 5.378, 9.869], [-6.132, 1.857, 10.464], [-4.784, 4.395, 10.459], [-1.476, 4.507, 10.47], [-1.568, -0.812, 10.509], [-4.752, -0.884, 10.589], [-3.123, 1.834, 10.657], [-6.276, -3.749, 12.224], [-3.185, 5.263, 12.471], [-4.838, 0.889, 12.585], [-5.263, 3.504, 12.924], [-6.849, -1.078, 12.95], [-2.152, -0.104, 12.959], [-4.204, -1.887, 13.806], [-7.385, 1.624, 13.827], [-2.696, 2.588, 13.85], [-6.302, -3.713, 14.79], [-3.205, 5.251, 14.894], [-4.761, 0.77, 14.95], [-5.278, 3.468, 15.735], [-6.819, -1.025, 15.75], [-2.166, -0.124, 15.747], [-2.676, 2.564, 16.641], [-4.237, -1.923, 16.632], [-7.35, 1.672, 16.627], [-6.299, -3.718, 17.57], [-3.193, 5.255, 17.587], [-4.752, 0.773, 17.607], [-5.264, 3.458, 18.475], [-6.814, -1.025, 18.481], [-2.151, -0.128, 18.484], [-2.664, 2.563, 19.408], [-4.22, -1.924, 19.402], [-7.33, 1.665, 19.431], [-6.284, -3.705, 20.297], [-3.19, 5.243, 20.312], [-4.722, 0.76, 20.317], [-5.259, 3.453, 21.24], [-6.794, -1.01, 21.242], [-2.128, -0.143, 21.242]]}}, {"contact_face": "(111)", "contact_strains_percent": [1.5, 1.5], "area_angstrom2": 75.2, "formula": "Al80Hf29N81Os24", "electron_barrier_eV": 2.29, "hole_barrier_eV": 3.32, "interface_energy_J_per_m2": 2.69, "rough_electron_barrier_at_the_opposite_face_eV": 2.63, "k_mesh": [4, 4, 1], "largest_force_eV_per_angstrom": 0.115, "relaxation_settled": true, "thickest_mixed_layer_angstrom": 0.0, "contact_atoms": 53, "contact_atoms_over_3.6_angstrom_from_the_semiconductors": 36, "structure_from_the_learned_potential": {"lattice_angstrom": [[9.318, 0.0, 0.0], [-4.659, 8.069, 0.0], [1.149, -2.617, 35.571]], "species": ["Os", "Os", "Os", "Os", "Hf", "Hf", "Hf", "Hf", "Os", "Os", "Os", "Os", "Hf", "Hf", "Hf", "Hf", "Hf", "N", "N", "N", "N", "N", "N", "N", "N", "N", "Al", "Al", "Al", "Al", "Al", "Al", "Al", "Al", "Al", "N", "N", "N", "N", "N", "N", "N", "N", "N", "Al", "Al", "Al", "Al", "Al", "Al", "Al", "Al", "Al", "N", "N", "N", "N", "N", "N", "N", "N", "N", "Al", "Al", "Al", "Al", "Al", "Al", "Al", "Al", "Al", "N", "N", "N", "N", "N", "N", "N", "N", "N", "Al", "Al", "Al", "Al", "Al", "Al", "Al", "Al", "Al", "N", "N", "N", "N", "N", "N", "N", "N", "N", "Al", "Al", "Al", "Al", "Al", "Al", "Al", "Al", "Al", "N", "N", "N", "N", "N", "N", "N", "N", "N", "Al", "Al", "Al", "Al", "Al", "Al", "Al", "Al", "Al", "N", "N", "N", "N", "N", "N", "N", "N", "N", "Al", "Al", "Al", "Al", "Al", "Al", "Al", "Al", "Al", "N", "N", "N", "N", "N", "N", "N", "N", "N", "Al", "Al", "Al", "Al", "Al", "Al", "Al", "Al", "Al", "N", "N", "N", "N", "N", "N", "N", "N", "N", "Al", "Al", "Al", "Al", "Al", "Al", "Al", "Al", "Hf", "Hf", "Hf", "Hf", "Os", "Os", "Os", "Os", "Hf", "Hf", "Hf", "Hf", "Os", "Os", "Os", "Os", "Hf", "Hf", "Hf", "Hf", "Os", "Os", "Os", "Os", "Hf", "Hf", "Hf", "Hf", "Os", "Os", "Os", "Os", "Hf", "Hf", "Hf", "Hf"], "cartesian_positions_angstrom": [[4.29, 3.075, -15.316], [-0.39, 3.07, -15.319], [1.968, 7.095, -15.277], [-2.718, 7.087, -15.242], [1.936, 1.77, -14.434], [-0.324, 5.717, -14.436], [6.566, 1.696, -14.363], [4.355, 5.815, -14.202], [6.658, 4.325, -13.581], [1.98, 4.376, -13.532], [8.855, 0.541, -13.519], [4.237, 0.329, -13.517], [4.348, 2.971, -12.524], [1.827, 7.215, -12.414], [-0.639, 3.061, -12.375], [-1.722, 6.095, -11.802], [1.46, 0.841, -11.652], [-0.157, 5.402, -10.401], [4.66, 2.723, -10.378], [1.601, 8.014, -10.37], [1.502, 2.565, -10.352], [3.083, 5.412, -10.331], [-1.481, 2.703, -10.298], [-1.652, 8.028, -10.264], [-3.028, 5.439, -10.184], [0.108, 0.036, -10.15], [1.536, 4.489, -9.862], [6.243, 1.782, -9.831], [4.656, 4.547, -9.756], [0.019, 7.206, -9.7], [3.17, 7.16, -9.684], [3.17, 1.816, -9.649], [-1.578, 4.417, -9.548], [-0.058, 1.796, -9.511], [-3.129, 7.134, -9.429], [1.526, 4.47, -7.898], [6.217, 1.791, -7.875], [4.663, 4.487, -7.83], [0.002, 7.175, -7.819], [3.114, 1.797, -7.792], [3.118, 7.181, -7.787], [-1.556, 4.467, -7.709], [-0.008, 1.797, -7.681], [-3.102, 7.168, -7.619], [3.089, 5.367, -7.237], [4.681, 2.699, -7.208], [6.219, 0.009, -7.207], [0.015, 5.376, -7.185], [1.56, 2.714, -7.171], [3.131, 0.009, -7.134], [7.737, 2.673, -7.131], [6.195, 5.353, -7.118], [4.641, 8.066, -7.101], [-0.008, -0.002, -5.238], [-1.564, 2.683, -5.26], [-3.112, 5.367, -5.249], [3.12, 0.006, -5.262], [1.561, 2.697, -5.284], [0.007, 5.381, -5.292], [6.211, 0.003, -5.306], [4.665, 2.689, -5.308], [3.099, 5.372, -5.32], [3.096, 7.164, -4.679], [6.205, 1.788, -4.669], [4.648, 4.479, -4.677], [-3.103, 7.171, -4.669], [0.002, 1.797, -4.669], [-1.55, 4.481, -4.67], [0.009, 7.172, -4.673], [3.113, 1.801, -4.674], [1.557, 4.486, -4.675], [3.106, 7.173, -2.781], [6.212, 1.793, -2.781], [4.659, 4.483, -2.781], [-3.106, 7.173, -2.781], [0.0, 1.793, -2.781], [-1.553, 4.483, -2.781], [0.0, 7.173, -2.781], [3.106, 1.793, -2.781], [1.553, 4.483, -2.781], [0.0, 0.0, -2.193], [-1.553, 2.69, -2.193], [-3.106, 5.38, -2.193], [3.106, 0.0, -2.193], [1.553, 2.69, -2.193], [0.0, 5.38, -2.193], [6.212, 0.0, -2.193], [4.659, 2.69, -2.193], [3.106, 5.38, -2.193], [0.0, 0.0, -0.294], [-1.553, 2.69, -0.294], [-3.106, 5.38, -0.294], [3.106, 0.0, -0.294], [1.553, 2.69, -0.294], [0.0, 5.38, -0.294], [6.212, 0.0, -0.294], [4.659, 2.69, -0.294], [3.106, 5.38, -0.294], [3.106, 7.173, 0.294], [6.212, 1.793, 0.294], [4.659, 4.483, 0.294], [-3.106, 7.173, 0.294], [0.0, 1.793, 0.294], [-1.553, 4.483, 0.294], [0.0, 7.173, 0.294], [3.106, 1.793, 0.294], [1.553, 4.483, 0.294], [3.106, 7.173, 2.193], [6.212, 1.793, 2.193], [4.659, 4.483, 2.193], [-3.106, 7.173, 2.193], [0.0, 1.793, 2.193], [-1.553, 4.483, 2.193], [0.0, 7.173, 2.193], [3.106, 1.793, 2.193], [1.553, 4.483, 2.193], [0.0, 0.0, 2.781], [-1.553, 2.69, 2.781], [-3.106, 5.38, 2.781], [3.106, 0.0, 2.781], [1.553, 2.69, 2.781], [0.0, 5.38, 2.781], [6.212, 0.0, 2.781], [4.659, 2.69, 2.781], [3.106, 5.38, 2.781], [-0.013, -0.007, 4.702], [-1.553, 2.684, 4.685], [-3.111, 5.382, 4.685], [3.106, -0.017, 4.691], [1.538, 2.698, 4.691], [0.005, 5.383, 4.686], [6.225, -0.007, 4.702], [4.674, 2.699, 4.691], [3.106, 5.394, 4.702], [3.106, 7.173, 5.323], [6.224, 1.782, 5.264], [4.654, 4.5, 5.265], [-3.123, 7.169, 5.265], [-0.012, 1.782, 5.265], [-1.553, 4.483, 5.231], [0.016, 7.169, 5.265], [3.106, 1.794, 5.193], [1.557, 4.5, 5.265], [3.106, 1.795, 7.058], [-1.553, 4.484, 7.116], [6.228, 1.774, 7.19], [0.026, 7.169, 7.191], [4.65, 4.509, 7.191], [-3.13, 7.17, 7.191], [1.562, 4.508, 7.192], [-0.015, 1.774, 7.192], [3.106, 7.174, 7.327], [3.107, 0.024, 7.625], [4.64, 2.68, 7.624], [1.573, 2.68, 7.626], [-3.074, 5.363, 7.733], [-0.031, 5.363, 7.733], [-1.553, 2.726, 7.733], [0.014, 0.009, 7.845], [6.197, 0.01, 7.845], [3.106, 5.365, 7.847], [3.106, 0.058, 9.485], [4.61, 2.664, 9.485], [1.603, 2.662, 9.488], [-3.039, 5.343, 9.63], [-0.067, 5.342, 9.631], [-1.554, 2.765, 9.63], [6.137, 0.044, 9.905], [3.106, 5.294, 9.909], [0.076, 0.046, 9.908], [1.382, 4.362, 10.182], [-0.192, 7.089, 10.18], [-2.913, 7.088, 10.179], [0.021, 2.003, 10.179], [6.188, 2.002, 10.181], [4.831, 4.361, 10.183], [3.106, 1.795, 10.206], [3.106, 7.176, 10.556], [-1.553, 4.482, 11.059], [0.636, 0.367, 12.26], [3.105, 4.647, 12.26], [5.575, 0.365, 12.261], [5.386, 3.112, 12.741], [0.824, 3.115, 12.743], [-1.553, 7.231, 12.743], [3.106, 7.173, 13.131], [3.105, 1.796, 13.739], [5.525, 5.776, 13.758], [0.69, 5.778, 13.764], [7.764, 1.897, 13.758], [-1.557, 4.483, 14.639], [0.772, 0.448, 14.813], [5.438, 0.448, 14.812], [3.106, 4.487, 14.815], [-1.554, 7.158, 15.634], [0.761, 3.15, 15.633], [3.106, 7.172, 15.765], [5.446, 3.147, 15.636], [0.754, 5.816, 16.563], [3.107, 1.795, 16.569], [5.45, 5.818, 16.569], [7.763, 1.814, 16.562], [0.796, 0.46, 17.533], [-1.567, 4.484, 17.525], [5.417, 0.461, 17.533], [3.11, 4.464, 17.539], [-1.556, 7.17, 18.42], [0.775, 3.142, 18.418], [3.096, 7.164, 18.452], [5.439, 3.147, 18.465], [7.754, 1.812, 19.36], [5.437, 5.819, 19.399], [3.15, 1.816, 19.41], [0.751, 5.812, 19.39]]}, "structure_relaxed_in_r2scan": {"lattice_angstrom": [[9.318, 0.0, 0.0], [-4.659, 8.069, 0.0], [1.131, -2.613, 35.536]], "species": ["Os", "Os", "Os", "Os", "Hf", "Hf", "Hf", "Hf", "Os", "Os", "Os", "Os", "Hf", "Hf", "Hf", "Hf", "Hf", "N", "N", "N", "N", "N", "N", "N", "N", "N", "Al", "Al", "Al", "Al", "Al", "Al", "Al", "Al", "Al", "N", "N", "N", "N", "N", "N", "N", "N", "N", "Al", "Al", "Al", "Al", "Al", "Al", "Al", "Al", "Al", "N", "N", "N", "N", "N", "N", "N", "N", "N", "Al", "Al", "Al", "Al", "Al", "Al", "Al", "Al", "Al", "N", "N", "N", "N", "N", "N", "N", "N", "N", "Al", "Al", "Al", "Al", "Al", "Al", "Al", "Al", "Al", "N", "N", "N", "N", "N", "N", "N", "N", "N", "Al", "Al", "Al", "Al", "Al", "Al", "Al", "Al", "Al", "N", "N", "N", "N", "N", "N", "N", "N", "N", "Al", "Al", "Al", "Al", "Al", "Al", "Al", "Al", "Al", "N", "N", "N", "N", "N", "N", "N", "N", "N", "Al", "Al", "Al", "Al", "Al", "Al", "Al", "Al", "Al", "N", "N", "N", "N", "N", "N", "N", "N", "N", "Al", "Al", "Al", "Al", "Al", "Al", "Al", "Al", "Al", "N", "N", "N", "N", "N", "N", "N", "N", "N", "Al", "Al", "Al", "Al", "Al", "Al", "Al", "Al", "Hf", "Hf", "Hf", "Hf", "Os", "Os", "Os", "Os", "Hf", "Hf", "Hf", "Hf", "Os", "Os", "Os", "Os", "Hf", "Hf", "Hf", "Hf", "Os", "Os", "Os", "Os", "Hf", "Hf", "Hf", "Hf", "Os", "Os", "Os", "Os", "Hf", "Hf", "Hf", "Hf"], "cartesian_positions_angstrom": [[4.301, 3.078, -15.304], [-0.373, 3.073, -15.313], [1.982, 7.092, -15.262], [-2.698, 7.075, -15.268], [1.951, 1.747, -14.403], [-0.315, 5.722, -14.404], [6.589, 1.694, -14.338], [4.358, 5.809, -14.203], [6.677, 4.312, -13.581], [1.983, 4.377, -13.534], [8.888, 0.528, -13.526], [4.268, 0.341, -13.517], [4.335, 2.966, -12.52], [1.834, 7.204, -12.43], [-0.613, 3.061, -12.378], [-1.794, 6.1, -11.832], [1.447, 0.861, -11.627], [-0.156, 5.395, -10.359], [4.651, 2.727, -10.365], [1.602, 8.004, -10.353], [1.497, 2.577, -10.286], [3.078, 5.408, -10.274], [-1.483, 2.7, -10.283], [-1.653, 8.033, -10.234], [-3.036, 5.444, -10.161], [0.11, 0.042, -10.099], [1.52, 4.492, -9.86], [6.241, 1.777, -9.86], [4.652, 4.55, -9.759], [0.017, 7.192, -9.713], [3.17, 7.163, -9.683], [3.168, 1.824, -9.638], [-1.575, 4.42, -9.561], [-0.063, 1.805, -9.495], [-3.126, 7.139, -9.42], [1.521, 4.473, -7.86], [6.217, 1.792, -7.856], [4.664, 4.486, -7.804], [-0.0, 7.176, -7.802], [3.115, 1.799, -7.765], [3.118, 7.184, -7.762], [-1.558, 4.468, -7.697], [-0.011, 1.801, -7.652], [-3.098, 7.169, -7.596], [3.086, 5.369, -7.248], [4.685, 2.699, -7.21], [6.217, 0.011, -7.215], [0.011, 5.378, -7.19], [1.558, 2.717, -7.172], [3.134, 0.01, -7.139], [7.731, 2.676, -7.136], [6.196, 5.352, -7.126], [4.642, 8.068, -7.11], [-0.008, -0.001, -5.229], [-1.566, 2.686, -5.248], [-3.112, 5.368, -5.24], [3.12, 0.007, -5.252], [1.56, 2.698, -5.271], [0.004, 5.382, -5.28], [6.21, 0.004, -5.294], [4.665, 2.691, -5.294], [3.1, 5.374, -5.308], [3.096, 7.164, -4.69], [6.204, 1.788, -4.678], [4.646, 4.48, -4.686], [-3.103, 7.172, -4.681], [0.001, 1.797, -4.68], [-1.551, 4.483, -4.679], [0.009, 7.173, -4.682], [3.113, 1.802, -4.683], [1.556, 4.488, -4.686], [3.106, 7.173, -2.781], [6.212, 1.793, -2.781], [4.659, 4.483, -2.781], [-3.106, 7.173, -2.781], [0.0, 1.793, -2.781], [-1.553, 4.483, -2.781], [0.0, 7.173, -2.781], [3.106, 1.793, -2.781], [1.553, 4.483, -2.781], [0.0, 0.0, -2.193], [-1.553, 2.69, -2.193], [-3.106, 5.38, -2.193], [3.106, 0.0, -2.193], [1.553, 2.69, -2.193], [0.0, 5.38, -2.193], [6.212, 0.0, -2.193], [4.659, 2.69, -2.193], [3.106, 5.38, -2.193], [0.0, 0.0, -0.294], [-1.553, 2.69, -0.294], [-3.106, 5.38, -0.294], [3.106, 0.0, -0.294], [1.553, 2.69, -0.294], [0.0, 5.38, -0.294], [6.212, 0.0, -0.294], [4.659, 2.69, -0.294], [3.106, 5.38, -0.294], [3.106, 7.173, 0.294], [6.212, 1.793, 0.294], [4.659, 4.483, 0.294], [-3.106, 7.173, 0.294], [0.0, 1.793, 0.294], [-1.553, 4.483, 0.294], [0.0, 7.173, 0.294], [3.106, 1.793, 0.294], [1.553, 4.483, 0.294], [3.106, 7.173, 2.193], [6.212, 1.793, 2.193], [4.659, 4.483, 2.193], [-3.106, 7.173, 2.193], [0.0, 1.793, 2.193], [-1.553, 4.483, 2.193], [0.0, 7.173, 2.193], [3.106, 1.793, 2.193], [1.553, 4.483, 2.193], [0.0, 0.0, 2.781], [-1.553, 2.69, 2.781], [-3.106, 5.38, 2.781], [3.106, 0.0, 2.781], [1.553, 2.69, 2.781], [0.0, 5.38, 2.781], [6.212, 0.0, 2.781], [4.659, 2.69, 2.781], [3.106, 5.38, 2.781], [-0.013, -0.008, 4.693], [-1.553, 2.684, 4.675], [-3.111, 5.382, 4.675], [3.106, -0.017, 4.678], [1.538, 2.698, 4.678], [0.005, 5.382, 4.675], [6.225, -0.008, 4.693], [4.674, 2.698, 4.679], [3.106, 5.395, 4.693], [3.106, 7.172, 5.34], [6.224, 1.781, 5.275], [4.654, 4.499, 5.276], [-3.122, 7.168, 5.276], [-0.012, 1.781, 5.276], [-1.553, 4.483, 5.243], [0.016, 7.168, 5.276], [3.106, 1.793, 5.2], [1.558, 4.499, 5.276], [3.106, 1.793, 7.05], [-1.553, 4.483, 7.116], [6.228, 1.773, 7.182], [0.025, 7.169, 7.183], [4.649, 4.507, 7.183], [-3.131, 7.17, 7.184], [1.563, 4.506, 7.184], [-0.015, 1.773, 7.184], [3.105, 7.173, 7.321], [3.106, 0.025, 7.647], [4.638, 2.677, 7.645], [1.575, 2.677, 7.648], [-3.075, 5.362, 7.76], [-0.031, 5.361, 7.76], [-1.553, 2.726, 7.76], [0.017, 0.01, 7.871], [6.194, 0.01, 7.87], [3.106, 5.36, 7.871], [3.106, 0.058, 9.483], [4.61, 2.661, 9.48], [1.604, 2.661, 9.486], [-3.043, 5.343, 9.636], [-0.064, 5.342, 9.636], [-1.553, 2.764, 9.636], [6.134, 0.045, 9.909], [3.106, 5.29, 9.908], [0.076, 0.045, 9.907], [1.364, 4.352, 10.208], [-0.208, 7.073, 10.204], [-2.9, 7.077, 10.204], [0.019, 2.021, 10.206], [6.193, 2.023, 10.204], [4.846, 4.351, 10.205], [3.109, 1.794, 10.261], [3.106, 7.172, 10.545], [-1.558, 4.484, 11.154], [0.642, 0.371, 12.22], [3.107, 4.638, 12.221], [5.569, 0.37, 12.217], [5.397, 3.124, 12.695], [0.808, 3.12, 12.702], [-1.559, 7.213, 12.697], [3.103, 7.175, 13.082], [3.104, 1.795, 13.656], [5.516, 5.781, 13.738], [0.69, 5.778, 13.73], [7.762, 1.895, 13.732], [-1.556, 4.483, 14.615], [0.775, 0.448, 14.773], [5.431, 0.452, 14.771], [3.107, 4.486, 14.778], [-1.554, 7.171, 15.606], [0.771, 3.145, 15.605], [3.101, 7.176, 15.737], [5.436, 3.144, 15.619], [0.757, 5.822, 16.536], [3.102, 1.799, 16.529], [5.445, 5.823, 16.543], [7.76, 1.813, 16.536], [0.795, 0.462, 17.512], [-1.561, 4.49, 17.486], [5.409, 0.463, 17.508], [3.105, 4.469, 17.518], [-1.561, 7.176, 18.381], [0.776, 3.141, 18.38], [3.097, 7.169, 18.427], [5.435, 3.151, 18.424], [7.748, 1.814, 19.321], [5.435, 5.819, 19.355], [3.136, 1.814, 19.369], [0.751, 5.818, 19.353]]}}], "notes_on_the_results": {"notes": ["in 1 of its 2 cells the two crystals have mixed, so the interface isn't abrupt: the barrier there is that of the mixed layer found, and not of the contact's own crystal and face, and the interface energy includes the heat of that reaction, as far as this thin cell and short search let it go", "the search could add or remove atoms at the chemical potentials given, as if from a reservoir, and the interface energy includes what that gained; had the two crystals been their only source, with pure elements left over, the same cells would give 3.10 J/m², or less if those elements reacted in turn"]}, "run_times": ["structure search with the learned potential PET-MAD, 3 runs (172 to 214 atoms): 629 to 820 s each on 16 vCPUs (AMD EPYC).", "r²SCAN relaxation in our DFT code, 2 runs (173 to 214 atoms): 451 to 527 s each on 16 vCPUs (Intel Xeon).", "r²SCAN single point in our DFT code (173 atoms): 1,611 s on 16 vCPUs (Intel Xeon).", "r²SCAN single point in our DFT code (214 atoms): 617 s on 16 vCPUs (Intel Xeon)."]}